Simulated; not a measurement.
{"formula": "NiScO(BO3)", "space_group": "Pmc2_1", "property": "relaxed structure and formation energy", "method": {"name": "r²SCAN+U (U = 2.4 eV on Ni)", "program": "dft", "known_error": "On oxides and halides with a U in our tests, it missed measured formation enthalpies by 0.03 eV per atom and volumes by 1% on average. Its competing phases and elements may have used any of our builds. Put on one zero, their energies agreed within 0.13 meV per atom in nine of ten, but about one magnetic run in fifty ended in another state."}, "notes": ["A learned potential took the relaxation's first steps, and DFT finished it. No distortion of lower symmetry was looked for, except any that an order of spins or orbitals brings, so the crystal may be unstable against one.", "The hull is built from a list of measured and predicted phases of these elements, in the same method. Most of those were relaxed by a learned potential and then loosely by DFT, which in a few left the potential's cell as it was.", "The energies of the metals with a U, and of O₂, F₂ and Cl₂, each have a shift that is fitted to measured formation enthalpies.", "A label such as Ni1 counts that element's sites, in the structure's order.", "Our list of phases has no other structure of this formula, so none was compared.", "The relaxed crystal is itself among the listed phases, one from the Materials Project.", "In our tests on oxides of divalent Mn or Ni, the gap in r²SCAN with a U was mostly too narrow, by up to 1.8 eV.", "r²SCAN+U can choose the wrong magnetic order, or give one to a crystal that really has none."], "values": {"formation_energy_eV_per_atom": -2.731, "energy_above_hull_meV_per_atom": 22, "band_gap_eV": 3.44, "gap_is_direct": true, "least_direct_gap_eV": 3.44, "density_g_per_cm3": 4.17, "volume_Å3_per_atom": 10.14, "magnetic_order": "ferrimagnetic", "kind_of_order_is_decided_in_this_method": true, "net_moment_μB_per_formula_unit": 0.0, "dimensions_of_bonding": 3, "is_polar": true, "nearest_neighbours_Å": {"B–O": 1.36, "Sc–O": 1.97, "Ni–O": 1.98}, "neighbours": {"Ni1 and Ni2": "6 O at 1.98 to 2.16 Å [NiO₆ octahedron, angles 81 to 101°]", "Sc1 and Sc2": "6 O at 1.97 to 2.27 Å [ScO₆ octahedron, uneven bonds, angles 80 to 107°; more O from 2.81 Å]", "B1 and B2": "3 O at 1.36 to 1.40 Å", "O1 and O8": "2 Ni at 1.98 to 2.09 Å and 2 Sc at 1.97 to 2.09 Å", "O2 and O4": "1 B at 1.36 to 1.40 Å, 1 Ni at 2.15 Å and 2 Sc at 2.20 to 2.27 Å", "O3": "1 B at 1.37 Å and 2 Sc at 2.07 Å", "O5 and O7": "1 B at 1.39 to 1.40 Å, 1 Sc at 2.14 to 2.17 Å and 2 Ni at 2.15 to 2.16 Å", "O6": "1 B at 1.36 Å and 2 Ni at 2.07 Å"}, "shortest_distances_of_other_pairs_Å": {"Ni–Sc": 3.0, "Ni–Ni": 3.21, "Sc–Sc": 3.21}, "lowest_mixture_of_other_formulas": [{"formula": "ScBO3", "space_group": "R-3c", "share_of_atoms": 0.714, "formation_energy_eV_per_atom": -3.361, "structure_is_from": "the Materials Project"}, {"formula": "NiO", "space_group": "Fm-3m", "share_of_atoms": 0.286, "formation_energy_eV_per_atom": -1.234, "structure_is_from": "the Materials Project"}], "energy_above_that_mixture_meV_per_atom": 22}, "structure": {"cell": {"a": 3.207, "b": 9.504, "c": 9.317}, "sites": [["Ni", "2a", 0, 0.0565, 0], ["Ni", "2a", 0, 0.3133, 0.4821], ["Sc", "2b", 0.5, 0.1709, 0.7129], ["Sc", "2b", 0.5, 0.4445, 0.207], ["B", "2a", 0, 0.3707, 0.9357], ["B", "2b", 0.5, 0.1254, 0.274], ["O", "2a", 0, 0.131, 0.5922], ["O", "2a", 0, 0.243, 0.8692], ["O", "2a", 0, 0.3799, 0.0825], ["O", "2a", 0, 0.496, 0.8572], ["O", "2b", 0.5, 0.0035, 0.3574], ["O", "2b", 0.5, 0.1134, 0.1285], ["O", "2b", 0.5, 0.257, 0.3401], ["O", "2b", 0.5, 0.3684, 0.6153]], "relaxed_in": "r²SCAN+U (U = 2.4 eV on Ni)", "before_relaxation": {"source": "a calculated one from the Materials Project", "space_group": "Pmc2_1", "cell": {"a": 3.232, "b": 9.578, "c": 9.421}, "sites": [["Ni", "2a", 0, 0.0543, 0], ["Ni", "2a", 0, 0.3148, 0.4809], ["Sc", "2b", 0.5, 0.173, 0.713], ["Sc", "2b", 0.5, 0.4435, 0.203], ["B", "2a", 0, 0.3717, 0.9325], ["B", "2b", 0.5, 0.1263, 0.2712], ["O", "2a", 0, 0.1328, 0.593], ["O", "2a", 0, 0.2428, 0.8691], ["O", "2a", 0, 0.3829, 0.0783], ["O", "2a", 0, 0.4958, 0.8532], ["O", "2b", 0.5, 0.0043, 0.3543], ["O", "2b", 0.5, 0.1153, 0.1262], ["O", "2b", 0.5, 0.2578, 0.3372], ["O", "2b", 0.5, 0.3687, 0.6138]]}}, "notes_on_the_results": {"notes": ["Through its 6 O, Ni1 shares edges with 2 Ni and 2 Sc, and corners with 1 Ni (Ni–O–Ni 124°), 2 Sc and 5 B. Through its 6 O, Ni2 shares edges with 2 Ni and 4 Sc, and corners with 1 Ni (Ni–O–Ni 124°), 2 Sc and 3 B. Through its 6 O, Sc1 shares edges with 4 Ni and 2 Sc, and corners with 2 Ni, 1 Sc (Sc–O–Sc 129°) and 3 B. Through its 6 O, Sc2 shares edges with 2 Ni and 2 Sc, and corners with 2 Ni, 1 Sc (Sc–O–Sc 129°) and 5 B. Through its 3 O, B1 shares corners with 2 Ni and 6 Sc. Through its 3 O, B2 shares corners with 6 Ni and 2 Sc.", "The formation energy is relative to Ni's fitted energy, hcp Sc (ferromagnetic in r²SCAN, unlike the real metal; the moments lower that metal by about 40 meV per Sc atom), α-rhombohedral B and O₂'s fitted energy.", "Its opposed Ni moments are equal, as in an antiferromagnet, and it counts as ferrimagnetic only because no symmetry relates their sites.", "Occupations of the d shells' natural orbitals, out of 1 for each spin, with U = 2.4 eV on Ni: Ni1, majority 1.00 × 4, 0.99 and minority 1.00 × 3, 0.14, 0.12; Ni2, majority 1.00 × 5 and minority 1.00, 0.99 × 2, 0.15, 0.13.", "The band gap is direct, at Γ. Both edges of the gap belong to the spin of the positive moments. The valence bands are as high at the zone-boundary point k = (0, 0.5, 0), to within 0.01 eV. Here k is in the reciprocal axes of the conventional cell."]}, "run_times": {"relaxation_and_ground_state": ["The learned potential PET-OMat, first guess at the structure, which DFT may not use (28 atoms): 10 s on 4 vCPUs (AMD EPYC).", "r²SCAN+U single point, 12 runs (spin-polarised): from 11 s (56 atoms, 12 k-points, light settings) to 70 s (56 atoms, 64 k-points) on 16 vCPUs, summing to 5.2 min.", "r²SCAN+U single point, 13 runs: from 10 s (28 atoms, 24 k-points, light settings) to 3.0 min (28 atoms, 128 k-points, spin-polarised) on 4 vCPUs, summing to 11 min.", "r²SCAN+U single point (28 atoms, 24 k-points, spin-polarised, light settings): 3 s on one H100 GPU.", "r²SCAN+U relaxation (28 atoms, 32 k-points, spin-polarised, 6 steps): 70 s on 4 vCPUs (Intel Xeon Platinum 8488C).", "r²SCAN+U single point with band energies (28 atoms, 128 k-points, bands at 78 k-points, spin-polarised): 65 s on 16 vCPUs (AMD EPYC).", "r²SCAN+U single point with band energies (28 atoms, 128 k-points, bands at 15 k-points, spin-polarised): 75 s on 4 vCPUs (AMD EPYC 9R45).", "Together these used 2.6 vCPU-hours and 3 s of an H100."]}}